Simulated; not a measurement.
{"material": "amorphous SiO₂/largely crystalline HfO₂ with an oxide layer of 75% Lu and 25% Ti", "family": "dipole layers between amorphous silica and largely crystalline hafnia", "design": {"dopant": "Lu", "codopant": "Ti", "share": 25}, "added_cations_1e14_per_cm2": {"Lu": 5.44, "Ti": 1.81}, "method": "Learned potentials made this structure. NEP89 quenched the two films, and PET-MAD relaxed them, and then, with every mass set to 25 u, melted the middle of the stack at 5000 K, held it at 3200 K for 4.5 ps, cooled it to 1400 K in 9 ps and then to 100 K, and relaxed it. r²SCAN at 500 eV (PAW, Γ point, dipole correction) then relaxed it for up to 12 steps, towards 0.12 eV/Å. Atoms tagged 0 stayed where the potentials put them, and those tagged 2 moved as one body. The undoped stacks' and crystalline oxides' values were calculated beforehand in the DFT code, with the same PAW files. A threshold shift is the vacuum step of a blank, which is the same stack with a layer of HfO₂, less this stack's.", "check_against_measurements": "This method missed its check: for six elements, differences between mean shifts were 0.32 V off, where 0.25 was allowed and predicting no change gives 0.44. That supports a large change's direction, and not its size. The other quantities are unchecked. No measured shift was compared for Lu. Measured with Ti alone, in other stacks: about +0.25 V for 1 nm of its oxide (Maeng et al., Applied Physics Letters 96, 082905, 2010).", "limits": "There is no silicon channel, gate metal or fixed charge, and the layer was put at the interface by hand. The potentials have no explicit long-range electrostatics. PET-MAD's energies favour large dipoles more than r²SCAN's do, so it probably exaggerates differences between layers. The slab's free faces can set its gap. The melt's height is fixed by an assumed volume for each oxide, which the added thickness mostly repeats.", "note": "This is one small glass. Its step scatters from glass to glass by 0.6 to 1.2 V, depending on the layer, so only the mean of many is a prediction. A state's shares are as the DFT code divides it among the atoms, and another division would give other shares.", "zero_of_the_shifts": "The blank only adds HfO₂ to HfO₂, which should shift nothing, yet its vacuum step lies 0.26 ± 0.05 V from that of the stack with no layer, for an unknown cause. So the zero of these shifts is unsure by about that much, and those from the blank were mostly more negative than the measured ones. This layer's mean shift is negative from the blank and positive from the stack with no layer, so the calculation doesn't show which way it moves a threshold.", "threshold_shift_of_all_cells_V": {"mean": -0.221, "standard_error": 0.071, "cells": 128, "mean_from_the_stack_with_no_layer": 0.044}, "r2SCAN": {"vacuum_step_hafnia_less_silica_eV": -1.488, "slab_gap_eV": 3.435, "highest_filled_state_shares": {"O": 0.89, "Si": 0.01, "Hf": 0.02, "Ti": 0.0, "Lu": 0.07}, "lowest_empty_state_shares": {"O": 0.2, "Si": 0.0, "Hf": 0.05, "Ti": 0.74, "Lu": 0.01}, "threshold_shift_V": -0.511, "largest_force_left_eV_per_angstrom": 0.081, "dopants": {"Lu": {"effective_coordination_number": 5.05, "oxygen_bond_angstrom": 2.174, "share_of_its_oxygens_on_Si": 0.52, "share_of_its_oxygens_on_Hf": 0.43}, "Ti": {"effective_coordination_number": 4.61, "oxygen_bond_angstrom": 1.888, "share_of_its_oxygens_on_Si": 0.22, "share_of_its_oxygens_on_Hf": 0.67}}, "Si_O_Si_bridges": 41, "oxygens_on_one_Si": 14, "O_O_bonds": 0}, "HSE06_on_that_structure": {"vacuum_step_hafnia_less_silica_eV": -1.626, "slab_gap_eV": 4.771}, "structure_from_the_learned_potentials": {"cell_angstrom": [10.5, 10.5, 29.0], "elements": "O O O O Si O O Si O O O Si O O Si O O Si O O O O O O O O O O Si O Si O Si O O Si O Si O O O O Si O Si O O Si O O Si Si Si O O Si O O O O O Si Si O Si Si O Si Si Si O O O O O O O O O O O Hf Hf O Hf Hf O O O O O O O O O O O O O Hf O Hf O Hf O O O Hf O O O O Hf O O O O O Hf O Hf O Hf Hf Hf Hf Hf Hf Hf Hf O O O Hf Hf O O Hf O O O Hf O Hf Ti Lu Lu O O O Lu O Lu O O O Ti O O O Lu O Lu O O", "tags": "101111010100111100110011010010011000100010010101010101110000000101001001112111112221212111222121222222121211122211112212112111112122122222221112111111111111111111111", "positions_angstrom": [[1.312, 1.91, 9.936], [8.316, 8.392, 5.417], [9.322, 3.758, 14.488], [2.29, 1.722, 15.358], [1.79, 2.713, 11.259], [9.265, 1.59, 11.701], [6.318, 6.711, 5.238], [7.893, 3.816, 13.633], [1.421, 1.264, 5.492], [1.081, 4.509, 15.79], [6.534, 1.057, 5.917], [5.37, 5.598, 5.93], [3.94, 10.059, 10.144], [4.457, 4.913, 9.283], [8.844, 7.467, 10.856], [2.258, 1.915, 12.589], [9.181, 1.003, 5.558], [1.27, 0.757, 8.789], [0.259, 7.338, 17.703], [10.094, 1.132, 14.309], [0.269, 9.429, 5.693], [5.67, 9.144, 5.725], [7.694, 7.354, 11.965], [3.431, 7.437, 9.204], [2.613, 5.385, 7.533], [8.378, 4.051, 12.089], [7.86, 4.992, 8.094], [8.038, 2.604, 7.275], [4.438, 3.754, 10.412], [3.978, 0.631, 5.693], [2.709, 4.539, 6.149], [9.083, 6.124, 10.033], [3.724, 8.456, 10.484], [3.137, 3.019, 6.446], [5.168, 0.045, 7.99], [8.206, 8.943, 8.317], [0.994, 9.896, 9.659], [0.126, 0.5, 6.076], [1.202, 4.577, 5.556], [2.591, 0.856, 7.862], [2.862, 3.809, 10.876], [9.595, 8.329, 7.738], [6.825, 8.054, 5.999], [5.029, 7.93, 11.285], [2.78, 1.459, 6.361], [4.645, 2.208, 9.79], [8.992, 4.563, 5.755], [9.451, 3.145, 11.313], [10.44, 6.802, 5.764], [6.453, 0.334, 10.236], [10.389, 5.257, 6.237], [0.899, 9.154, 11.117], [3.793, 6.082, 8.374], [10.337, 7.94, 11.2], [9.422, 3.558, 9.761], [0.585, 7.691, 16.129], [3.939, 5.173, 5.261], [8.042, 10.459, 7.751], [7.034, 8.044, 7.628], [0.086, 0.824, 7.688], [4.993, 6.322, 7.33], [9.786, 8.22, 6.123], [7.77, 4.099, 6.745], [8.207, 8.717, 9.925], [9.235, 4.966, 8.964], [5.063, 0.62, 9.525], [6.305, 4.276, 6.086], [5.329, 0.082, 6.367], [9.602, 0.498, 12.898], [7.97, 1.132, 6.64], [10.423, 5.112, 7.872], [2.363, 8.519, 11.401], [8.753, 9.202, 18.231], [4.218, 10.4, 20.086], [5.725, 7.012, 23.708], [0.677, 10.448, 18.189], [4.356, 3.544, 20.198], [9.955, 6.898, 15.27], [4.786, 1.886, 17.767], [0.349, 10.15, 12.277], [8.488, 1.76, 21.945], [1.768, 8.757, 23.334], [4.354, 0.008, 22.235], [9.858, 3.445, 19.999], [9.601, 3.51, 22.235], [5.356, 5.125, 19.58], [5.766, 5.255, 21.752], [4.646, 6.942, 20.065], [7.131, 4.403, 19.441], [9.811, 7.012, 20.103], [8.167, 7.006, 23.76], [2.915, 0.008, 23.759], [3.239, 5.258, 21.946], [4.088, 7.153, 17.3], [0.474, 7.01, 23.706], [7.232, 1.12, 18.784], [5.725, 3.508, 23.71], [0.517, 8.756, 21.749], [2.915, 3.508, 23.762], [1.767, 5.258, 23.334], [8.166, 0.007, 23.758], [7.02, 8.757, 23.335], [5.514, 0.113, 13.059], [1.768, 1.756, 23.334], [0.423, 9.269, 15.845], [0.516, 5.258, 21.748], [9.619, 10.475, 20.184], [4.175, 8.147, 15.418], [9.307, 4.78, 17.814], [3.238, 1.759, 21.946], [8.49, 8.757, 21.945], [8.487, 5.259, 21.944], [0.228, 8.699, 19.304], [6.071, 9.187, 18.522], [2.068, 2.04, 19.007], [5.199, 1.544, 15.318], [8.166, 3.509, 23.762], [5.766, 1.75, 21.752], [5.794, 0.145, 17.047], [0.515, 1.749, 21.75], [2.883, 5.438, 16.832], [5.772, 9.361, 15.516], [7.018, 1.756, 23.336], [7.571, 9.873, 19.599], [4.033, 8.52, 18.948], [0.072, 5.297, 19.365], [3.885, 1.751, 19.52], [9.742, 5.082, 15.894], [4.353, 3.509, 22.238], [7.993, 3.106, 18.269], [2.915, 7.007, 23.76], [5.766, 8.756, 21.752], [3.019, 9.623, 14.714], [9.604, 0.009, 22.233], [7.018, 5.258, 23.336], [3.238, 8.758, 21.945], [0.475, 3.51, 23.704], [4.353, 7.01, 22.235], [5.726, 0.009, 23.708], [0.474, 0.008, 23.706], [7.54, 0.58, 16.018], [0.234, 1.604, 19.454], [7.242, 2.341, 13.737], [9.604, 7.008, 22.233], [5.094, 3.255, 16.396], [0.939, 2.813, 14.25], [2.09, 0.03, 16.478], [2.092, 7.139, 15.801], [7.042, 5.054, 14.114], [4.586, 4.574, 17.8], [9.44, 0.093, 16.678], [6.922, 3.467, 16.675], [5.9, 6.072, 12.6], [9.665, 1.99, 17.758], [8.169, 10.228, 13.162], [4.708, 6.949, 14.055], [6.766, 0.703, 14.266], [3.856, 4.191, 15.499], [1.797, 5.129, 18.5], [3.856, 9.856, 17.341], [3.655, 0.889, 13.846], [2.14, 8.423, 19.343], [6.632, 9.391, 11.665], [5.344, 4.26, 11.625], [0.466, 3.494, 11.91]]}, "structure_after_r2SCAN": {"cell_angstrom": [10.5, 10.5, 29.0], "elements": "O O O O Si O O Si O O O Si O O Si O O Si O O O O O O O O O O Si O Si O Si O O Si O Si O O O O Si O Si O O Si O O Si Si Si O O Si O O O O O Si Si O Si Si O Si Si Si O O O O O O O O O O O Hf Hf O Hf Hf O O O O O O O O O O O O O Hf O Hf O Hf O O O Hf O O O O Hf O O O O O Hf O Hf O Hf Hf Hf Hf Hf Hf Hf Hf O O O Hf Hf O O Hf O O O Hf O Hf Ti Lu Lu O O O Lu O Lu O O O Ti O O O Lu O Lu O O", "tags": "101111010100111100110011010010011000100010010101010101110000000101001001112111112221212111222121222222121211122211112212112111112122122222221112111111111111111111111", "positions_angstrom": [[1.306, 1.924, 9.917], [8.316, 8.392, 5.417], [9.318, 3.694, 14.565], [2.303, 1.559, 15.282], [1.803, 2.717, 11.234], [9.316, 1.598, 11.68], [6.318, 6.711, 5.238], [7.933, 3.811, 13.659], [1.421, 1.264, 5.492], [1.106, 4.413, 15.706], [6.534, 1.057, 5.917], [5.37, 5.598, 5.93], [4.003, 10.051, 10.161], [4.458, 4.922, 9.287], [8.904, 7.466, 10.845], [2.235, 1.868, 12.538], [9.181, 1.003, 5.558], [1.27, 0.757, 8.789], [0.105, 7.021, 17.112], [10.081, 1.057, 14.281], [0.269, 9.429, 5.693], [5.67, 9.144, 5.725], [7.767, 7.364, 11.965], [3.422, 7.447, 9.183], [2.613, 5.385, 7.533], [8.442, 4.064, 12.124], [7.86, 4.992, 8.094], [8.038, 2.604, 7.275], [4.473, 3.728, 10.378], [3.978, 0.631, 5.693], [2.709, 4.539, 6.149], [9.086, 6.12, 10.028], [3.766, 8.443, 10.461], [3.137, 3.019, 6.446], [5.168, 0.045, 7.99], [8.206, 8.943, 8.317], [1.044, 9.886, 9.646], [0.126, 0.5, 6.076], [1.202, 4.577, 5.556], [2.591, 0.856, 7.862], [2.913, 3.782, 10.883], [9.595, 8.329, 7.738], [6.825, 8.054, 5.999], [5.087, 7.884, 11.208], [2.78, 1.459, 6.361], [4.664, 2.197, 9.739], [8.992, 4.563, 5.755], [9.484, 3.162, 11.312], [10.44, 6.802, 5.764], [6.512, 0.34, 10.192], [10.389, 5.257, 6.237], [0.954, 9.133, 11.092], [3.793, 6.082, 8.374], [10.411, 7.907, 11.146], [9.425, 3.561, 9.76], [0.664, 7.529, 15.606], [3.939, 5.173, 5.261], [8.042, 10.459, 7.751], [7.034, 8.044, 7.628], [0.086, 0.824, 7.688], [4.993, 6.322, 7.33], [9.786, 8.22, 6.123], [7.77, 4.099, 6.745], [8.25, 8.718, 9.923], [9.235, 4.966, 8.964], [5.106, 0.619, 9.513], [6.305, 4.276, 6.086], [5.329, 0.082, 6.367], [9.62, 0.468, 12.837], [7.97, 1.132, 6.64], [10.423, 5.112, 7.872], [2.422, 8.526, 11.405], [8.732, 8.895, 17.87], [4.198, 9.971, 19.907], [5.742, 6.546, 23.508], [0.615, 10.07, 17.893], [4.351, 3.106, 20.008], [10.157, 6.693, 14.664], [4.778, 1.586, 17.632], [0.37, 10.119, 12.24], [8.505, 1.294, 21.746], [1.785, 8.291, 23.134], [4.371, -0.457, 22.035], [9.857, 2.962, 19.841], [9.618, 3.045, 22.035], [5.353, 4.7, 19.418], [5.783, 4.789, 21.552], [4.619, 6.523, 19.86], [7.122, 3.966, 19.237], [9.863, 6.584, 19.823], [8.184, 6.541, 23.56], [2.932, -0.458, 23.559], [3.256, 4.793, 21.746], [4.17, 6.874, 17.083], [0.491, 6.544, 23.506], [7.251, 0.776, 18.559], [5.742, 3.042, 23.51], [0.534, 8.291, 21.549], [2.932, 3.042, 23.562], [1.784, 4.792, 23.134], [8.183, -0.458, 23.558], [7.037, 8.291, 23.135], [5.535, 0.073, 12.932], [1.785, 1.29, 23.134], [0.497, 9.111, 15.457], [0.533, 4.793, 21.548], [9.647, 9.98, 19.952], [4.218, 7.955, 15.24], [9.333, 4.458, 17.687], [3.255, 1.294, 21.746], [8.507, 8.292, 21.745], [8.504, 4.793, 21.744], [0.168, 8.232, 18.844], [6.07, 8.847, 18.334], [2.042, 1.587, 18.8], [5.162, 1.343, 15.186], [8.183, 3.044, 23.562], [5.783, 1.284, 21.552], [5.812, -0.131, 16.896], [0.532, 1.283, 21.55], [2.882, 5.241, 16.665], [5.844, 9.137, 15.352], [7.035, 1.29, 23.136], [7.622, 9.522, 19.316], [4.046, 8.137, 18.75], [0.102, 4.801, 19.29], [3.852, 1.323, 19.344], [9.813, 5.14, 15.834], [4.37, 3.044, 22.038], [8.003, 2.798, 17.963], [2.932, 6.542, 23.56], [5.783, 8.29, 21.552], [3.088, 9.47, 14.556], [9.621, -0.457, 22.033], [7.035, 4.792, 23.136], [3.255, 8.292, 21.745], [0.492, 3.044, 23.504], [4.37, 6.544, 22.035], [5.742, -0.457, 23.508], [0.491, -0.457, 23.506], [7.521, 0.484, 15.876], [0.201, 1.145, 19.23], [7.227, 2.353, 13.667], [9.621, 6.543, 22.033], [5.01, 3.013, 16.261], [0.961, 2.742, 14.247], [2.141, -0.189, 16.33], [2.201, 6.998, 15.558], [7.095, 5.072, 14.098], [4.465, 4.265, 17.675], [9.459, -0.124, 16.321], [6.816, 3.263, 16.485], [6.005, 6.006, 12.479], [9.687, 1.659, 17.545], [8.193, 10.201, 13.079], [4.696, 6.771, 13.864], [6.756, 0.705, 14.146], [3.838, 4.013, 15.326], [1.77, 4.905, 18.349], [3.884, 9.564, 17.185], [3.648, 0.743, 13.69], [2.09, 8.033, 18.911], [6.666, 9.353, 11.59], [5.441, 4.173, 11.559], [0.499, 3.514, 11.894]]}, "run_times": ["melt and quench of 2 cells with the learned potential PET-MAD, 64 runs (165 atoms): 2,186 to 5,502 s each on 4 vCPUs (AMD EPYC, Intel Xeon).", "r²SCAN relaxation, 128 runs (165 atoms): 105 to 862 s each on 16 vCPUs (AMD EPYC, Intel Xeon).", "HSE06 single point, 4 runs (165 atoms): 472 to 562 s each on 16 vCPUs (AMD EPYC)."]}